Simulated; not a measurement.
{"material": "amorphous Fe₄₉Co₂₀Al₁₆B₁₅", "nominal_atomic_percent": {"Al": 16.0, "B": 15.0, "Co": 20.0, "Fe": 49.0}, "how_its_cells_were_made": "The learned potential PET-OMat-S 1.0 cooled 4 melts of about 100 atoms (starting temperature 2500 to 2700 K) at 68 to 74 K/ps, with its pressure corrected to DFT's, to 45% of their starting temperature, and then to 300 K in a few ps. VASP, in r²SCAN at one k-point, with collinear spin from a ferromagnetic start, then relaxed each glass's atoms and volume at 0 K. So fast a quench leaves more disorder than a real glass has, and the composition may really crystallise or unmix.", "cell": "Number 4 of 4. One cell's values scatter about the glass's.", "atoms_in_the_cell": {"Al": 16, "B": 15, "Co": 21, "Fe": 50}, "structure": {"method": "A learned potential's quench, relaxed in r²SCAN by VASP.", "cubic_cell_side_angstrom": 10.416, "positions_angstrom": {"Al": [[6.63, 10.09, 5.82], [1.74, 1.12, 9.29], [7.58, 7.09, 6.32], [3.19, 3.45, 10.02], [0.47, 8.56, 1.56], [5.66, 7.15, 4.74], [6.59, 8.41, 8.31], [2.75, 9.5, 2.55], [7.33, 5.21, 1.91], [2.95, 9.64, 7.76], [7.72, 4.55, 7.78], [1.54, 5.22, 6.35], [5.17, 0.62, 1.95], [6.05, 2.45, 6.59], [2.78, 1.33, 4.06], [8.06, 3.16, 4.39]], "B": [[8.53, 0.43, 9.57], [9.55, 5.87, 3.11], [9.04, 10.08, 4.83], [9.04, 2.03, 10.22], [10.02, 0.06, 6.32], [2.23, 7.53, 9.17], [3.65, 7.76, 5.26], [2.9, 2.53, 6.61], [6.41, 5.28, 9.65], [0.69, 6.11, 3.95], [1.07, 9.27, 6.36], [10.37, 5.34, 10.28], [5.13, 4.48, 6.8], [4.51, 6.47, 1.44], [5.81, 3.43, 4.09]], "Co": [[0.74, 9.82, 4.34], [8.3, 9.99, 7.81], [3.03, 5.01, 1.56], [2.88, 9.54, 5.21], [4.14, 2.98, 2.56], [1.76, 5.43, 9.26], [2.81, 1.52, 1.21], [7.81, 6.19, 4.03], [9.51, 4.43, 1.46], [4.18, 0.81, 6.09], [0.28, 7.3, 9.94], [7.39, 1.9, 8.7], [9.57, 8.52, 6.07], [3.78, 1.85, 8.25], [7.56, 0.72, 3.71], [8.39, 5.95, 9.97], [6.11, 7.19, 2.46], [4.87, 8.57, 6.6], [1.55, 3.08, 5.25], [3.41, 4.35, 7.64], [0.95, 7.42, 7.49]], "Fe": [[4.01, 0.23, 10.04], [5.01, 9.4, 3.91], [2.04, 9.36, 10.31], [6.42, 7.23, 0.11], [9.56, 3.69, 9.21], [9.68, 6.07, 5.55], [7.49, 3.57, 0.05], [7.69, 1.02, 1.0], [6.51, 4.85, 5.45], [5.26, 4.43, 0.86], [8.66, 8.9, 10.36], [4.17, 5.91, 9.7], [0.9, 0.7, 2.32], [3.94, 5.74, 5.56], [8.74, 7.23, 1.68], [0.84, 5.94, 1.82], [10.32, 4.16, 3.97], [8.94, 7.55, 8.26], [9.9, 7.86, 3.79], [10.11, 5.52, 8.03], [0.28, 9.54, 8.39], [1.5, 0.97, 6.61], [9.83, 3.48, 6.45], [5.48, 2.07, 0.01], [7.66, 8.56, 4.1], [10.26, 0.39, 0.3], [0.7, 2.93, 0.34], [5.03, 5.16, 3.3], [5.67, 6.18, 7.78], [9.19, 9.97, 2.54], [8.35, 1.47, 6.29], [4.11, 3.43, 5.2], [3.27, 6.93, 7.46], [2.61, 7.28, 0.81], [5.44, 3.72, 8.76], [1.64, 7.45, 5.2], [2.41, 4.97, 3.88], [5.44, 1.47, 4.26], [1.51, 3.05, 2.63], [10.13, 1.59, 4.52], [9.36, 2.22, 2.17], [6.62, 2.76, 2.32], [5.62, 0.34, 8.02], [6.4, 10.0, 10.13], [3.45, 7.14, 3.24], [1.35, 3.21, 8.0], [9.91, 1.49, 8.23], [6.97, 9.23, 1.9], [4.33, 8.3, 9.31], [4.61, 8.65, 1.22]]}}, "density": {"method": "The volume that VASP's r²SCAN gave after the learned potential's quench.", "known_error": "Against 31 measured amorphous metals it was 3% high on average, and its root-mean-square error in a change was 9%.", "g_per_cm3": 6.79}}